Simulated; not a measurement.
{"formula": "SrCuScSe2S", "space_group": "Cmcm", "property": "point defect", "of": {"defect": "La on Sr's site"}, "method": {"name": "HSE06 supercell at one k-point, with the atoms held where r²SCAN left them after a search in PBEsol, and corrected for its size", "program": "VASP 6.6.1, with our DFT code for the band gap and the permittivities, and pydefect 0.10.1 for the correction"}, "notes": ["Charges from +1 to −1 were calculated, in a supercell of 60 atoms whose images lie 9.9 Å apart. There, at one mean-value k-point, away from Γ, VASP relaxed ten defect structures with PBEsol, and then, with r²SCAN, the best at each charge that the defect held. A relaxation stops, often at its first step in the second functional, once it is predicted to gain under 4 meV more in the first or 8 meV in the second, and that gain is counted. One that runs out of steps may have up to 50 meV left. The size correction (after Kumagai and Oba) uses a static permittivity of 14 to 21 by axis.", "Only the nearest neighbours are listed, so longer bonds may be left out.", "A shallow level's depth isn't the hybrid's own, since the model takes its mass and permittivity from the study in r²SCAN.", "The remaining notes are on the crystal's structure and ground state.", "r²SCAN puts Cu's and Ag's filled d levels too high, so such a compound's gap is typically 0.6 to 1.1 eV too narrow, and can close."], "caution": "Some of these results are doubtful; see the notes after them.", "structure": {"cell": {"a": 3.935, "b": 13.292, "c": 9.914}, "sites": [["Sr", "4c", 0, 0.2606, 0.25], ["Cu", "4c", 0, 0.5253, 0.25], ["Sc", "4a", 0, 0, 0], ["Se", "8f", 0, 0.3635, 0.5564], ["S", "4c", 0, 0.9319, 0.25]], "relaxed_in": "r²SCAN", "starting_structure": "a calculated one from the Open Quantum Materials Database"}, "values": {"host_band_gap_eV": 1.62, "stable_charges": [1, 0], "further_charges_may_be_stable": true, "transition_levels": [{"charges": "+1/0", "above_valence_band_eV": 1.59, "below_conduction_band_eV": 0.03, "kind": "shallow donor"}]}, "ground_state": {"method": "r²SCAN", "program": "our DFT code", "energy_above_hull_meV_per_atom": 0, "magnetic_order": "none"}, "notes_on_the_results": {"notes": ["VASP then ran HSE06 on two of the defect's structures and on the perfect cell, with the atoms held. Those are the states that were stable in r²SCAN or might become so, with any other spin that lay lowest in PBEsol but that neither of the two could hold, and the hybrid hasn't tested any other charge. The valence-band top is the perfect cell's highest level, moved by r²SCAN's step from its k-point to the true top, and the gap of 1.6 eV is HSE06's by our DFT code.", "As the Fermi level rises through the gap, the defect's charge goes from +1 to 0. (+1/0) is shallow: no deeper state of its electron was found, and a hydrogen-like model with a calculated band mass of 0.64 free-electron masses binds it by roughly 0.028 eV. No negative state was found to be stable in the gap.", "Counting from the valence-band top, the study from r²SCAN's energies, in the same gap, has (+1/0) shallow, about 0.028 eV from the conduction-band bottom by a hydrogen-like model.", "At a charge of +1, it has 2 S at 2.96 Å, 6 Se at 3.16 to 3.32 Å and 1 Cu at 3.46 Å, where Sr had 2 S at 3.01 Å, 6 Se at 3.21 to 3.33 Å and 1 Cu at 3.52 Å.", "In HSE06 some of the charge is in a band at a charge of 0, so that state is left out.", "Where La has a partly filled d or f shell, its levels are less sure, since its structures and spins come from semilocal functionals, and a hybrid too can misplace such a shell. At a charge of −1 the extra electrons spread widely from each of the search's usual starting structures that settled in PBEsol, whose conduction band lies too low. So four distorted starting structures were relaxed again at a k-point where that band lies 0.35 eV higher. None gave a settled structure with those electrons localised in the gap. A DX centre isn't ruled out.", "These further numbers aren't settled. A state at a charge of 0 isn't counted, since some of the charge is in a band. If it is counted, then by HSE06's own states, at +1 and 0, (+1/0) lies 0.06 eV inside the conduction band. The energy of so spread an electron depends on the cell. At its one k-point, the perfect crystal's lowest empty level lies 0.36 eV above the conduction-band bottom, and the electron gains up to 0.10 eV by exchange with itself."], "on_the_method": {"known_error": "Twenty donors' levels were 0.13 eV from measured ones on average, but the eight deeper than 0.1 eV were 0.3 off and the worst 1.2."}}, "run_times": {"this_property": ["Our DFT code, r²SCAN single point (12 atoms, 48 k-points): 14 s on 4 vCPUs (Intel Xeon).", "Our DFT code, HSE06 single point with band energies (12 atoms, 81 k-points, bands at 1 k-point): 94 s on 16 vCPUs (AMD EPYC).", "Our DFT code, r²SCAN single point with band energies (12 atoms, 96 k-points, bands at 4 k-points): 33 s on 4 vCPUs (Intel Xeon).", "Our DFT code, r²SCAN DFPT Γ-point phonons, permittivity and Born charges with their ground state (12 atoms, 96 k-points, further k-points of its own for the field's response): 53 s on 16 vCPUs (AMD EPYC).", "pydefect, finite-size charge corrections, 10 runs: 2 to 3 s each on 4 vCPUs (AMD EPYC), summing to 23 s.", "Its runs, timed or not, include those on the perfect crystal, and the semilocal search for the defect's structures."]}}